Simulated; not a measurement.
{"title": "Bi dissolved in TiAl₃", "series": ["Bi in intermetallic compounds, on a host atom's site", "Guests in TiAl₃, on the Al site", "Guests in TiAl₃, on the Ti site"], "method": "Plane-wave PAW DFT in our DFT code, in a neutral periodic cell of the ideal crystal, of fixed size, at 0 K, with no zero-point energy or spin–orbit coupling. The learned potential PET-MAD-S 1.6 proposed starting structures, and gives none of the values. r²SCAN relaxed them with quicker settings: a 2×2×2 k-mesh, a smearing of 0.2 eV, coarser grids, larger cores for a host's late metals, and plane waves that fade out around 390 eV. r²SCAN's energies are single points at those structures, on a 6×6×5 mesh (interpolated from a coarser one) with that cutoff at 390 eV and a search for lower electronic and magnetic states, and are extrapolated from a smearing of 0.1 eV to none. PBEsol, RPBE and optB86b-vdW gave single points on the coarse mesh, with spin only where r²SCAN has moments and with those structures stretched to each one's own lattice, and take r²SCAN's correction for the mesh.", "definitions": "A solution energy is that of putting one guest atom in the crystal, and is positive where that costs energy. The guest comes from rhombohedral Bi. A removed host atom goes to a reservoir at either of two limits. Each is where the host meets that pure element (hexagonal close-packed Ti; face-centred cubic Al) or, if that comes first, where the other element's vacancies cost nothing. Each method has its own limits, which are named as in r²SCAN. These are outer bounds, which ignore antisites, the host's other compounds and any that the guest would form. A relaxation volume is by how much the defect would swell the crystal at a fixed shape (which the bulk modulus also assumes), from the cell's pressure. The strain energy is roughly what that swelling would take off the solution energy, and hasn't been taken off. A route's highest saddle includes the making of any vacancy, and so is its activation energy in equilibrium, along its easiest direction. Routes and sites that aren't listed aren't compared, and may be lower.", "known_errors": "These solution energies haven't been checked against measurements. In compounds, activation energies were on average 51% off the measured ones, and 9 of 10 were too high. That misses our mark for the values. In tests, a final mesh 1.6 times as dense moved 9 solution energies by 0.03 eV on average (0.9% of their size, and 0.06 eV at most). Cells of twice the size moved 15 solution energies by 0.05 eV on average (1.4% of their size, and 0.19 eV at most). VASP in our DFT code's place moved 9 solution energies by 0.01 eV on average (0.3% of their size, and 0.03 eV at most).", "doubts": ["Some of these results are doubtful; see the notes after them."], "host": {"name": "TiAl₃", "structure": "TiAl₃ type", "space_group": "I4/mmm (139)", "r²SCAN lattice constants, Å": [3.825, 3.825, 8.56], "r²SCAN bulk modulus, GPa": 115, "supercell": "108 sites, at least 11.48 Å from their images", "formation energy, eV per atom": {"r²SCAN": -0.44, "PBEsol": -0.4, "RPBE": -0.39, "optB86b-vdW": -0.4}, "r²SCAN mean Bader charges, e": {"Ti": 0.9, "Al": -0.3}, "r²SCAN chemical potentials, in eV from the pure elements'": {"Ti-rich": {"Ti": 0.0, "Al": -0.58}, "Al-rich": {"Ti": -1.74, "Al": 0.0}}}, "sites": {"on the Ti site": {"solution energy, eV": {"against pure Ti": {"r²SCAN": 4.44, "PBEsol": 3.83, "RPBE": 3.87, "optB86b-vdW": 3.87}, "Ti-rich": {"r²SCAN": 4.44, "PBEsol": 3.83, "RPBE": 3.87, "optB86b-vdW": 3.87}, "Al-rich": {"r²SCAN": 2.7, "PBEsol": 2.21, "RPBE": 2.32, "optB86b-vdW": 2.26}}, "agreement": "r²SCAN, PBEsol, RPBE and optB86b-vdW put its value against pure Ti from 3.83 to 4.44 eV, a spread of 14% of r²SCAN's value.", "in r²SCAN": {"guest's nearest atoms' distances, Å": {"Al": [2.85, 2.85, 2.87, 2.87, 3.01, 3.02, 3.02, 3.02, 3.02, 3.03, 3.03, 3.03]}, "guest's Bader charge, e": -0.78, "guest's Bader volume, Å³": 26.7, "guest's moment, μB": 0.0, "relaxation volume, Å³": 18.4, "those distances in the perfect crystal, Å": {"Al": [2.71, 2.71, 2.71, 2.71, 2.87, 2.87, 2.87, 2.87, 2.87, 2.87, 2.87, 2.87]}, "guest's distance from the site, Å": 0.02, "largest move of a host atom, Å": 0.17, "strain energy of the fixed cell, eV": 0.07, "atoms around the guest (x y z from it, Å)": "Al -2.03 -2.01 0.00; Al 2.03 -2.01 0.00; Al -2.02 2.04 0.00; Al 2.02 2.04 0.00; Al 0.00 -2.04 2.22; Al 0.00 -2.04 -2.22; Al -2.05 0.02 2.22; Al 2.06 0.02 2.21; Al -2.06 0.02 -2.22; Al 2.06 0.02 -2.22; Al 0.00 2.07 2.21; Al 0.00 2.07 -2.21"}}, "on the Al site": {"solution energy, eV": {"against pure Al": {"r²SCAN": 1.42, "PBEsol": 1.11, "RPBE": 1.38, "optB86b-vdW": 1.22}, "Ti-rich": {"r²SCAN": 0.84, "PBEsol": 0.57, "RPBE": 0.86, "optB86b-vdW": 0.69}, "Al-rich": {"r²SCAN": 1.42, "PBEsol": 1.11, "RPBE": 1.38, "optB86b-vdW": 1.22}}, "agreement": "r²SCAN, PBEsol, RPBE and optB86b-vdW put its value against pure Al from 1.11 to 1.42 eV, a spread of 22% of r²SCAN's value.", "in r²SCAN": {"guest's nearest atoms' distances, Å": {"Al": [2.84, 2.84, 2.84, 2.84, 3.04, 3.04, 3.04, 3.04], "Ti": [2.89, 2.89, 2.89, 2.89]}, "guest's moment, μB": 0.0, "relaxation volume, Å³": 11.0, "those distances in the perfect crystal, Å": {"Al": [2.71, 2.71, 2.71, 2.71, 2.87, 2.87, 2.87, 2.87], "Ti": [2.87, 2.87, 2.87, 2.87]}, "guest's distance from the site, Å": 0.0, "largest move of a host atom, Å": 0.18, "strain energy of the fixed cell, eV": 0.03, "atoms around the guest (x y z from it, Å)": "Al -2.01 -2.01 0.00; Al 2.01 2.01 0.00; Al -2.01 2.01 0.00; Al 2.01 -2.01 0.00; Ti 0.00 1.92 -2.16; Ti -1.92 0.00 2.16; Ti 0.00 -1.92 -2.16; Ti 1.92 0.00 2.16; Al -1.97 0.00 -2.31; Al 0.00 -1.97 2.31; Al 0.00 1.97 2.31; Al 1.97 0.00 -2.31", "each Wyckoff site's energy over the lowest, with the quicker settings, eV": [["2b", 0.36], ["4d", 0.0]]}}}, "compared": {"Ti-rich": {"lowest of these sites": {"r²SCAN": "Al site", "PBEsol": "Al site", "RPBE": "Al site", "optB86b-vdW": "Al site"}, "each route's highest saddle over the guest on its lowest site, eV": {"by Al vacancies": {"r²SCAN": 2.58, "PBEsol": 2.45, "RPBE": 2.24, "optB86b-vdW": 2.31}}}, "Al-rich": {"lowest of these sites": {"r²SCAN": "Al site", "PBEsol": "Al site", "RPBE": "Al site", "optB86b-vdW": "Al site"}, "each route's highest saddle over the guest on its lowest site, eV": {"by Al vacancies": {"r²SCAN": 3.16, "PBEsol": 2.99, "RPBE": 2.76, "optB86b-vdW": 2.85}}}}, "notes_on_the_results": {"doubts": ["The route by Al vacancies has doubts, which its own record lists."]}, "run_times": ["r²SCAN relaxation of the perfect supercell, in our DFT code (108 atoms): 36 s on 16 vCPUs (AMD EPYC).", "r²SCAN single points at the full cutoff, on the fine mesh with a search for lower electronic states, and on the coarse mesh, in our DFT code (108 atoms): 503 s on 16 vCPUs (AMD EPYC).", "single points in PBEsol, RPBE, optB86b-vdW, in our DFT code (108 atoms): 72 s on 8 vCPUs (AMD EPYC).", "relaxations of a reference crystal or molecule in each functional, in our DFT code, 8 runs (1 to 6 atoms): 5 to 50 s each on 8 vCPUs (AMD EPYC, Intel Xeon, Intel Xeon 6975P-C).", "a search for single sites' forms with the learned potential PET-MAD-S 1.6, which only proposes structures, 2 runs (108 atoms): 45 to 75 s each on 4 vCPUs (Intel Xeon).", "r²SCAN relaxations of one site, in our DFT code, 2 runs (108 atoms): 41 to 88 s each on 8 vCPUs (AMD EPYC 9755).", "r²SCAN single points at the full cutoff, on the fine mesh with a search for lower electronic states, and on the coarse mesh, in our DFT code, 2 runs (108 atoms): 26 s each on one H100.", "single points in PBEsol, RPBE, optB86b-vdW, in our DFT code, 2 runs (108 atoms): 9 s each on one H100."]}